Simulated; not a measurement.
{"series": "Scattering at the faces of RuAl (CsCl type), with a thin quenched layer of TiN", "what_changes": "the face", "about": "These values are gathered from the members' own records, and the series may have further members that aren't given here. A pair of members is compared in the methods that have both. The methods disagree on it if two put it in opposite orders, each by more than any stated margin, and it's otherwise too close to tell if one is within that margin. Signs are counted likewise. A percentage is null where the mean size is within the margin. Agreement between methods doesn't show that they're right.", "quantities": [{"quantity": "drift_lost", "methods_and_checks": ["Plane-wave PAW DFT in the DFT code gave the probabilities with which the face reflects each Bloch state at the Fermi level of a half-infinite crystal into each other one. Boltzmann's equation then gave what that costs a current along the face, with the crystal's own band velocities and one mean free path for all states. Nothing is fitted. Structures were relaxed in r²SCAN (with rVV10 under a sheet), in cells about 1 nm wide, but for steps and ordered layers. A learned potential first relaxed any defects and roughness, and annealed or melted any cover that was laid at random, which may have ordered. All methods share those structures. Faces and their endings were chosen by their geometry, and not by their energies. drift_lost is 0 for a face that keeps every electron's velocity along it, and 1 for a diffuse one, and it passes 1 where electrons are turned back. One minus it is the specularity that gives a thick film the same resistivity under Fuchs' boundary condition on this crystal's own Fermi surface. That isn't the one that the free-electron formula would fit, nor the share that keeps its wavevector. The added resistivity times the thickness is for one such face on a film that is much thicker than the mean free path, and doesn't depend on that path. Both are means over the current's directions in the face, unless one is named. A point defect's cross-section is the rise in drift_lost over the flat bare face's, times the area for each defect. The atoms are frozen. Left out are roughness on scales beyond the cell, any conduction by surface states or by a covering layer itself, collisions while an electron lingers at the face, and a thin film's own quantised bands. This method missed its lab check. The main method differed from 14 measured rises in resistivity of thin single-crystal films, of 6 elemental metals, by a factor of 1.8 on average (all too low), with a guessed roughness or cover and the other face diffuse. In the one magnet it was over fourfold too low. It differed from 12 measured effects of covering or roughening a face by a factor of 2.0 on average, and on differences between one metal's covers did hardly better than predicting none. Nearly all of those measurements are from one laboratory. No compound has a firm check. Earlier calculations of scattering at faces missed too. For adsorbates in eight small cells, a cutoff of 570 eV, a thicker slab and a denser self-consistent mesh each moved drift_lost by at most 1.5%, four times the summed k-points by at most 3% (but one bare face's by 7%), and a deeper and finer relaxation by at most 6%. Cells 1.5 times as wide moved it by at most 3% for four rough faces and by +13% for an oxidised one, and raised four lone adsorbates' cross-sections by 0 to 23%. A smearing of 0.2 eV can itself change a face's reflections. Quantum wave packets, in tight-binding models fitted to DFT, were run on wide unrelaxed films 4 to 10 nm thick, with a lifetime of 15 fs. Their rise over the bulk's resistivity was the following multiple of this model's for the same finite film: 1.07 to 1.4 for rough Cu(111) and Cu(100), 1.4 to 1.6 for rough Rh(111), 1.6 to 2.4 for rough Mo(100), 0.8 to 0.9 for flat Cu(111), 1.2 to 1.3 for flat Rh(111), and 1.6 to 1.9 for flat Mo(100). On flat Cu(100) they gave a rise of 2 to 4%, where this model gives under 0.5%."], "members": [{"member": "RuAl(100), ending in Al", "note": "So thin a layer of TiN can crystallise as it cools, and its scattering then hangs on how its count of atoms fits the cell. Here each sample formed planes, of 2+31+29 or 1+30+31 atoms. Sample 1 of the layer is at least partly crystalline: in its most ordered slice of 16 heavy atoms, the strongest Bragg peak off the normal is 0.99 of the way from that of random places to a lattice's. Sample 2 of the layer is at least partly crystalline: in its most ordered slice of 16 heavy atoms, the strongest Bragg peak off the normal is 0.99 of the way from that of random places to a lattice's. Its two samples' drift_lost differs by 0.15. Its own record has a further doubt."}, {"member": "RuAl(110)", "note": "So thin a layer of TiN can crystallise as it cools, and its scattering then hangs on how its count of atoms fits the cell. Here one sample formed planes, of 21+23 atoms. Sample 2 of the layer is at least partly crystalline: in its most ordered slice of 16 heavy atoms, the strongest Bragg peak off the normal is 0.98 of the way from that of random places to a lattice's. Its two samples' drift_lost differs by 0.17.", "r²SCAN": 0.586, "PBEsol": 0.607, "LAK": 0.586}]}, {"quantity": "one face's added resistivity times the film's thickness, in µΩ cm nm", "methods_and_checks": ["Plane-wave PAW DFT in the DFT code gave the probabilities with which the face reflects each Bloch state at the Fermi level of a half-infinite crystal into each other one. Boltzmann's equation then gave what that costs a current along the face, with the crystal's own band velocities and one mean free path for all states. Nothing is fitted. Structures were relaxed in r²SCAN (with rVV10 under a sheet), in cells about 1 nm wide, but for steps and ordered layers. A learned potential first relaxed any defects and roughness, and annealed or melted any cover that was laid at random, which may have ordered. All methods share those structures. Faces and their endings were chosen by their geometry, and not by their energies. drift_lost is 0 for a face that keeps every electron's velocity along it, and 1 for a diffuse one, and it passes 1 where electrons are turned back. One minus it is the specularity that gives a thick film the same resistivity under Fuchs' boundary condition on this crystal's own Fermi surface. That isn't the one that the free-electron formula would fit, nor the share that keeps its wavevector. The added resistivity times the thickness is for one such face on a film that is much thicker than the mean free path, and doesn't depend on that path. Both are means over the current's directions in the face, unless one is named. A point defect's cross-section is the rise in drift_lost over the flat bare face's, times the area for each defect. The atoms are frozen. Left out are roughness on scales beyond the cell, any conduction by surface states or by a covering layer itself, collisions while an electron lingers at the face, and a thin film's own quantised bands. This method missed its lab check. The main method differed from 14 measured rises in resistivity of thin single-crystal films, of 6 elemental metals, by a factor of 1.8 on average (all too low), with a guessed roughness or cover and the other face diffuse. In the one magnet it was over fourfold too low. It differed from 12 measured effects of covering or roughening a face by a factor of 2.0 on average, and on differences between one metal's covers did hardly better than predicting none. Nearly all of those measurements are from one laboratory. No compound has a firm check. Earlier calculations of scattering at faces missed too. For adsorbates in eight small cells, a cutoff of 570 eV, a thicker slab and a denser self-consistent mesh each moved drift_lost by at most 1.5%, four times the summed k-points by at most 3% (but one bare face's by 7%), and a deeper and finer relaxation by at most 6%. Cells 1.5 times as wide moved it by at most 3% for four rough faces and by +13% for an oxidised one, and raised four lone adsorbates' cross-sections by 0 to 23%. A smearing of 0.2 eV can itself change a face's reflections. Quantum wave packets, in tight-binding models fitted to DFT, were run on wide unrelaxed films 4 to 10 nm thick, with a lifetime of 15 fs. Their rise over the bulk's resistivity was the following multiple of this model's for the same finite film: 1.07 to 1.4 for rough Cu(111) and Cu(100), 1.4 to 1.6 for rough Rh(111), 1.6 to 2.4 for rough Mo(100), 0.8 to 0.9 for flat Cu(111), 1.2 to 1.3 for flat Rh(111), and 1.6 to 1.9 for flat Mo(100). On flat Cu(100) they gave a rise of 2 to 4%, where this model gives under 0.5%."], "members": [{"member": "RuAl(100), ending in Al", "note": "So thin a layer of TiN can crystallise as it cools, and its scattering then hangs on how its count of atoms fits the cell. Here each sample formed planes, of 2+31+29 or 1+30+31 atoms. Sample 1 of the layer is at least partly crystalline: in its most ordered slice of 16 heavy atoms, the strongest Bragg peak off the normal is 0.99 of the way from that of random places to a lattice's. Sample 2 of the layer is at least partly crystalline: in its most ordered slice of 16 heavy atoms, the strongest Bragg peak off the normal is 0.99 of the way from that of random places to a lattice's. Its two samples' drift_lost differs by 0.15. Its own record has a further doubt."}, {"member": "RuAl(110)", "note": "So thin a layer of TiN can crystallise as it cools, and its scattering then hangs on how its count of atoms fits the cell. Here one sample formed planes, of 21+23 atoms. Sample 2 of the layer is at least partly crystalline: in its most ordered slice of 16 heavy atoms, the strongest Bragg peak off the normal is 0.98 of the way from that of random places to a lattice's. Its two samples' drift_lost differs by 0.17.", "r²SCAN": 6.39, "PBEsol": 6.6, "LAK": 6.42}]}]}